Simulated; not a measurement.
{"material": "amorphous SiO₂/largely crystalline HfO₂ with an oxide layer of 50% Ga and 50% Zr", "family": "dipole layers between amorphous silica and largely crystalline hafnia", "design": {"dopant": "Zr", "codopant": "Ga", "share": 50}, "added_cations_1e14_per_cm2": {"Ga": 3.63, "Zr": 3.63}, "method": "Learned potentials made this structure. NEP89 quenched the two films, and PET-MAD relaxed them, and then, with every mass set to 25 u, melted the middle of the stack at 5000 K, held it at 3200 K for 4.5 ps, cooled it to 1400 K in 9 ps and then to 100 K, and relaxed it. r²SCAN at 500 eV (PAW, Γ point, dipole correction) then relaxed it for up to 12 steps, towards 0.12 eV/Å. Atoms tagged 0 stayed where the potentials put them, and those tagged 2 moved as one body. The undoped stacks' and crystalline oxides' values were calculated beforehand in the DFT code, with the same PAW files. A threshold shift is the vacuum step of a blank, which is the same stack with a layer of HfO₂, less this stack's.", "check_against_measurements": "This method missed its check: for six elements, differences between mean shifts were 0.32 V off, where 0.25 was allowed and predicting no change gives 0.44. That supports a large change's direction, and not its size. The other quantities are unchecked. No measured shift was compared for Ga. No measured shift was compared for Zr.", "limits": "There is no silicon channel, gate metal or fixed charge, and the layer was put at the interface by hand. The potentials have no explicit long-range electrostatics. PET-MAD's energies favour large dipoles more than r²SCAN's do, so it probably exaggerates differences between layers. The slab's free faces can set its gap. The melt's height is fixed by an assumed volume for each oxide, which the added thickness mostly repeats.", "note": "This is one small glass. Its step scatters from glass to glass by 0.6 to 1.2 V, depending on the layer, so only the mean of many is a prediction. A state's shares are as the DFT code divides it among the atoms, and another division would give other shares.", "zero_of_the_shifts": "The blank only adds HfO₂ to HfO₂, which should shift nothing, yet its vacuum step lies 0.26 ± 0.05 V from that of the stack with no layer, for an unknown cause. So the zero of these shifts is unsure by about that much, and those from the blank were mostly more negative than the measured ones.", "threshold_shift_of_all_cells_V": {"mean": 0.006, "standard_error": 0.062, "cells": 125, "mean_from_the_stack_with_no_layer": 0.278}, "r2SCAN": {"vacuum_step_hafnia_less_silica_eV": -1.415, "slab_gap_eV": 4.095, "highest_filled_state_shares": {"Si": 0.0, "O": 0.95, "Hf": 0.04, "Ga": 0.0, "Zr": 0.0}, "lowest_empty_state_shares": {"Si": 0.0, "O": 0.39, "Hf": 0.6, "Ga": 0.01, "Zr": 0.0}, "threshold_shift_V": -0.19, "largest_force_left_eV_per_angstrom": 0.098, "dopants": {"Ga": {"effective_coordination_number": 4.09, "oxygen_bond_angstrom": 1.867, "share_of_its_oxygens_on_Si": 0.44, "share_of_its_oxygens_on_Hf": 0.5}, "Zr": {"effective_coordination_number": 4.55, "oxygen_bond_angstrom": 2.032, "share_of_its_oxygens_on_Si": 0.24, "share_of_its_oxygens_on_Hf": 0.71}}, "Si_O_Si_bridges": 42, "oxygens_on_one_Si": 12, "O_O_bonds": 0}, "structure_from_the_learned_potentials": {"cell_angstrom": [10.5, 10.5, 29.0], "elements": "Si Si O O Si O O Si O Si Si Si O O O O Si Si O O O O Si O O O O O Si O Si O O O O O Si O Si O Si O O O O O O O O O Si O Si Si Si Si O Si O O O O O Si Si O O O O O O Si O Hf O Hf O O O O O O O O O Hf O Hf Hf O O O O O O Hf Hf O Hf Hf O O O O O O Hf Hf O Hf Hf Hf O O Hf O Hf O O Hf O Hf O O Hf Hf O Hf O O O O O O Hf O O O O Hf O Hf O O Ga O O O Zr O O O O O O O O Ga O Ga Zr O Zr O Zr Ga", "tags": "0110000100011010001011010101101001010110101110000001011100011110110101012221211111212112122112121111211222211121222122222222121122211122112211111111111111111111111111", "positions_angstrom": [[4.136, 7.156, 6.356], [7.875, 10.424, 12.622], [7.76, 2.76, 11.168], [8.192, 3.64, 8.674], [0.783, 10.255, 6.008], [3.46, 0.611, 9.04], [5.888, 6.121, 8.575], [4.048, 6.347, 11.671], [10.328, 5.417, 7.953], [1.398, 2.364, 6.502], [1.23, 7.497, 5.927], [7.488, 8.99, 15.343], [8.449, 9.715, 11.243], [1.045, 3.868, 6.078], [2.677, 2.775, 10.149], [9.166, 0.664, 8.873], [3.33, 0.616, 7.433], [4.938, 7.411, 8.972], [6.092, 8.931, 16.205], [4.761, 0.127, 6.894], [6.422, 0.828, 12.277], [8.174, 7.53, 15.658], [5.347, 4.935, 7.553], [3.274, 0.618, 11.646], [4.253, 4.158, 8.462], [6.127, 5.396, 15.288], [7.31, 9.97, 7.109], [1.141, 6.396, 10.038], [9.302, 8.362, 10.896], [4.71, 5.647, 6.237], [8.741, 3.549, 10.17], [0.608, 2.029, 7.883], [0.932, 1.259, 5.373], [1.078, 0.667, 10.151], [3.703, 7.352, 7.915], [3.869, 4.901, 10.965], [5.804, 9.42, 7.177], [5.263, 2.669, 10.497], [8.962, 5.812, 12.103], [8.168, 1.87, 6.728], [10.497, 1.498, 9.278], [9.794, 10.191, 6.604], [9.113, 0.806, 13.167], [7.278, 9.385, 13.748], [2.569, 6.83, 12.21], [0.265, 6.257, 5.484], [1.03, 7.616, 7.557], [5.348, 8.243, 6.109], [2.071, 10.156, 7.026], [5.714, 8.797, 8.681], [7.937, 3.423, 7.101], [10.128, 2.743, 10.221], [8.584, 0.428, 7.351], [2.636, 1.151, 10.299], [4.034, 3.646, 9.995], [1.086, 6.896, 11.604], [6.418, 3.913, 6.924], [10.377, 4.962, 6.391], [2.784, 7.264, 5.499], [4.479, 7.403, 10.505], [0.316, 8.354, 11.575], [8.96, 5.033, 10.693], [5.822, 3.262, 13.015], [0.256, 6.779, 8.722], [6.332, 2.488, 17.819], [8.418, 7.277, 11.713], [2.973, 2.084, 6.803], [9.576, 7.804, 9.357], [0.846, 8.879, 5.157], [0.072, 5.946, 12.526], [8.918, 4.305, 6.146], [6.303, 2.44, 11.731], [3.568, 0.314, 23.779], [10.187, 7.312, 22.316], [6.054, 2.062, 22.015], [9.252, 5.76, 19.627], [6.051, 5.561, 22.023], [4.988, 7.33, 20.115], [9.876, 1.781, 18.076], [7.598, 4.889, 18.966], [5.93, 4.089, 17.535], [8.938, 4.346, 15.86], [0.802, 9.06, 22.023], [9.794, 3.651, 20.038], [0.8, 5.563, 22.029], [4.418, 5.446, 16.429], [9.727, 0.355, 20.208], [2.274, 2.063, 23.407], [4.248, 0.465, 13.368], [8.816, 3.811, 23.784], [8.777, 2.067, 21.82], [7.518, 9.829, 18.61], [4.559, 0.319, 20.24], [3.53, 2.069, 21.823], [7.601, 7.445, 19.659], [10.187, 3.812, 22.312], [3.618, 2.028, 19.614], [2.02, 0.086, 19.397], [0.743, 3.43, 18.385], [8.999, 9.026, 19.659], [6.052, 9.061, 22.02], [10.112, 7.432, 20.291], [4.293, 9.039, 18.054], [3.528, 9.06, 21.827], [3.565, 3.811, 23.782], [8.774, 5.561, 21.827], [2.273, 5.561, 23.412], [3.297, 9.118, 19.778], [1.083, 4.083, 16.558], [6.18, 8.424, 18.466], [2.273, 9.06, 23.411], [0.971, 0.214, 17.689], [8.816, 0.314, 23.774], [8.814, 7.312, 23.785], [7.522, 9.06, 23.408], [2.19, 7.528, 19.875], [10.19, 0.312, 22.307], [6.375, 3.81, 23.833], [3.525, 5.561, 21.825], [7.524, 2.063, 23.404], [3.565, 7.311, 23.78], [4.94, 0.312, 22.309], [6.377, 0.314, 23.833], [1.125, 3.81, 23.839], [2.469, 5.62, 19.886], [7.522, 5.56, 23.41], [4.849, 3.746, 20.193], [5.725, 5.43, 19.401], [1.127, 0.313, 23.834], [1.124, 7.314, 23.843], [6.374, 7.312, 23.836], [2.399, 10.2, 16.447], [3.602, 7.128, 15.901], [8.563, 10.024, 15.927], [4.936, 3.811, 22.308], [8.776, 9.058, 21.825], [2.151, 3.488, 19.874], [9.16, 6.433, 17.711], [0.802, 2.064, 22.02], [4.937, 7.31, 22.31], [0.083, 1.18, 15.773], [4.027, 9.036, 15.894], [5.965, 6.584, 17.632], [7.119, 2.174, 19.189], [6.272, 4.993, 13.509], [7.234, 2.061, 16.546], [2.201, 2.015, 17.839], [0.413, 6.841, 15.417], [0.135, 4.902, 15.064], [4.739, 0.752, 15.325], [0.337, 3.352, 13.706], [10.284, 9.054, 17.859], [3.701, 3.792, 15.619], [2.513, 1.378, 14.131], [3.784, 5.416, 18.424], [5.141, 6.23, 12.814], [8.097, 5.149, 13.248], [9.872, 7.721, 16.57], [4.778, 1.899, 17.881], [8.812, 1.221, 16.521], [3.329, 1.94, 16.043], [3.946, 9.19, 13.879], [0.428, 1.494, 13.85], [0.719, 5.398, 18.941], [7.599, 5.438, 16.768], [8.802, 1.986, 19.836]]}, "structure_after_r2SCAN": {"cell_angstrom": [10.5, 10.5, 29.0], "elements": "Si Si O O Si O O Si O Si Si Si O O O O Si Si O O O O Si O O O O O Si O Si O O O O O Si O Si O Si O O O O O O O O O Si O Si Si Si Si O Si O O O O O Si Si O O O O O O Si O Hf O Hf O O O O O O O O O Hf O Hf Hf O O O O O O Hf Hf O Hf Hf O O O O O O Hf Hf O Hf Hf Hf O O Hf O Hf O O Hf O Hf O O Hf Hf O Hf O O O O O O Hf O O O O Hf O Hf O O Ga O O O Zr O O O O O O O O Ga O Ga Zr O Zr O Zr Ga", "tags": "0110000100011010001011010101101001010110101110000001011100011110110101012221211111212112122112121111211222211121222122222222121122211122112211111111111111111111111111", "positions_angstrom": [[4.136, 7.156, 6.356], [7.902, 10.45, 12.577], [7.78, 2.789, 11.151], [8.192, 3.64, 8.674], [0.783, 10.255, 6.008], [3.46, 0.611, 9.04], [5.888, 6.121, 8.575], [4.055, 6.348, 11.662], [10.328, 5.417, 7.953], [1.398, 2.364, 6.502], [1.23, 7.497, 5.927], [7.516, 9.027, 15.284], [8.466, 9.725, 11.206], [1.045, 3.868, 6.078], [2.675, 2.774, 10.144], [9.166, 0.664, 8.873], [3.33, 0.616, 7.433], [4.938, 7.411, 8.972], [6.122, 8.954, 16.139], [4.761, 0.127, 6.894], [6.452, 0.85, 12.234], [8.205, 7.57, 15.591], [5.347, 4.935, 7.553], [3.268, 0.616, 11.629], [4.253, 4.158, 8.462], [6.169, 5.442, 15.24], [7.31, 9.97, 7.109], [1.154, 6.4, 10.028], [9.318, 8.37, 10.884], [4.71, 5.647, 6.237], [8.765, 3.57, 10.157], [0.608, 2.029, 7.883], [0.932, 1.259, 5.373], [1.072, 0.662, 10.144], [3.703, 7.352, 7.915], [3.861, 4.903, 10.96], [5.804, 9.42, 7.177], [5.269, 2.68, 10.486], [8.985, 5.823, 12.084], [8.168, 1.87, 6.728], [10.496, 1.498, 9.273], [9.794, 10.191, 6.604], [9.142, 0.827, 13.118], [7.293, 9.415, 13.693], [2.58, 6.829, 12.207], [0.265, 6.257, 5.484], [1.03, 7.616, 7.557], [5.348, 8.243, 6.109], [2.071, 10.156, 7.026], [5.714, 8.797, 8.681], [7.937, 3.423, 7.101], [10.146, 2.756, 10.207], [8.584, 0.428, 7.351], [2.628, 1.151, 10.29], [4.031, 3.649, 9.994], [1.104, 6.9, 11.592], [6.418, 3.913, 6.924], [10.377, 4.962, 6.391], [2.784, 7.264, 5.499], [4.473, 7.406, 10.498], [0.332, 8.356, 11.562], [8.982, 5.059, 10.665], [5.854, 3.278, 12.993], [0.256, 6.779, 8.722], [6.368, 2.524, 17.738], [8.442, 7.29, 11.714], [2.973, 2.084, 6.803], [9.581, 7.801, 9.35], [0.846, 8.879, 5.157], [0.091, 5.947, 12.51], [8.918, 4.305, 6.146], [6.325, 2.462, 11.706], [3.604, 0.353, 23.694], [10.224, 7.35, 22.231], [6.09, 2.101, 21.931], [9.296, 5.802, 19.543], [6.088, 5.6, 21.938], [5.028, 7.383, 20.037], [9.908, 1.834, 17.984], [7.634, 4.93, 18.909], [5.971, 4.125, 17.473], [8.988, 4.365, 15.837], [0.839, 9.099, 21.938], [9.835, 3.685, 19.948], [0.836, 5.601, 21.944], [4.449, 5.476, 16.364], [9.77, 0.394, 20.114], [2.311, 2.102, 23.323], [4.289, 0.468, 13.32], [8.853, 3.85, 23.699], [8.813, 2.106, 21.735], [7.566, 9.863, 18.522], [4.6, 0.352, 20.158], [3.566, 2.108, 21.739], [7.638, 7.485, 19.583], [10.224, 3.851, 22.228], [3.643, 2.051, 19.529], [2.075, 0.135, 19.301], [0.786, 3.478, 18.278], [9.036, 9.063, 19.572], [6.089, 9.1, 21.935], [10.15, 7.468, 20.21], [4.325, 9.07, 17.978], [3.565, 9.099, 21.742], [3.602, 3.85, 23.697], [8.811, 5.6, 21.742], [2.31, 5.599, 23.327], [3.329, 9.152, 19.701], [1.157, 4.131, 16.454], [6.219, 8.457, 18.386], [2.31, 9.099, 23.326], [1.001, 0.254, 17.597], [8.853, 0.353, 23.689], [8.851, 7.35, 23.701], [7.559, 9.099, 23.323], [2.227, 7.565, 19.826], [10.227, 0.351, 22.222], [6.411, 3.849, 23.748], [3.561, 5.6, 21.741], [7.561, 2.102, 23.319], [3.601, 7.35, 23.696], [4.977, 0.351, 22.224], [6.414, 0.352, 23.749], [1.161, 3.849, 23.755], [2.496, 5.658, 19.808], [7.559, 5.599, 23.326], [4.882, 3.776, 20.111], [5.762, 5.465, 19.337], [1.164, 0.352, 23.749], [1.161, 7.353, 23.758], [6.411, 7.351, 23.751], [2.431, 10.225, 16.37], [3.623, 7.152, 15.84], [8.584, 10.072, 15.86], [4.973, 3.85, 22.223], [8.813, 9.097, 21.74], [2.182, 3.523, 19.778], [9.191, 6.484, 17.642], [0.839, 2.102, 21.935], [4.974, 7.348, 22.225], [0.122, 1.204, 15.696], [4.05, 9.053, 15.836], [6.001, 6.612, 17.566], [7.167, 2.207, 19.099], [6.306, 5.005, 13.478], [7.253, 2.096, 16.455], [2.227, 2.056, 17.738], [0.422, 6.866, 15.322], [0.158, 4.927, 14.982], [4.785, 0.774, 15.258], [0.364, 3.364, 13.634], [10.332, 9.089, 17.772], [3.771, 3.823, 15.531], [2.56, 1.417, 14.086], [3.817, 5.459, 18.351], [5.172, 6.234, 12.778], [8.135, 5.14, 13.227], [9.904, 7.754, 16.493], [4.813, 1.939, 17.805], [8.84, 1.272, 16.436], [3.385, 1.982, 15.974], [3.974, 9.2, 13.825], [0.482, 1.513, 13.778], [0.763, 5.439, 18.845], [7.635, 5.468, 16.712], [8.847, 2.026, 19.747]]}, "run_times": ["melt and quench of 2 cells with the learned potential PET-MAD, 64 runs (166 atoms): 2,154 to 4,766 s each on 4 vCPUs (AMD EPYC, Intel Xeon).", "r²SCAN relaxation, 128 runs (166 atoms): 99 to 749 s each on 16 vCPUs (AMD EPYC, Intel Xeon).", "HSE06 single point, 4 runs (166 atoms): 464 to 892 s each on 16 vCPUs (AMD EPYC, Intel Xeon)."]}